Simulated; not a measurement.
{"formula": "K4PbF6", "space_group": "R-3c", "property": "core-level binding energy in X-ray photoemission", "of": {"line": "Pb 4f7/2"}, "method": {"name": "HSE06 without the valence electrons' spin–orbit coupling, with a core electron taken out of one atom in a supercell of 44 atoms, and the valence electrons relaxed (ΔSCF)", "program": "dft", "known_error": "In our tests without moments, this calculation in HSE06 put 15 measured lines of elements past Ti too low by 0.4 to 2.8 eV, so only differences between one element's crystals should be set against measurements."}, "notes": ["The hole leaves the supercell charged. The DFT code adds 1.00 eV for its periodic images, with the electrons' permittivity of 2.2 that it gives in r²SCAN.", "Counted from the valence band's top, an energy tells as much of that top as of the atom's charge, and a spectrum that is counted from the Fermi level would lie higher.", "The energies are the calculation's own, with no measured line to set their scale. In the supercell, the DFT code's search for a lower state of the electrons was off. Satellites, vibrations and surfaces are left out.", "The remaining notes are on the crystal's structure and ground state.", "Without spin–orbit coupling, the gap in r²SCAN of a halide of Tl or Pb is typically about 10% too narrow.", "With spin–orbit coupling a gap in r²SCAN is usually too narrow, so it needn't be nearer the real one than the gap without."], "structure": {"cell": {"a": 10.589, "c": 13.118}, "sites": [["K", "6a", 0, 0, 0.25], ["K", "18e", 0.3578, 0, 0.25], ["Pb", "6b", 0, 0, 0], ["F", "36f", 0.0301, 0.1955, 0.3897]], "relaxed_in": "r²SCAN", "starting_structure": "a calculated one from the Materials Cloud three-dimensional crystals database, as copied in the data set Massive Atomic Diversity"}, "values": {"binding_energy_from_the_valence_band_top_eV": 135.26, "counted_from": "the valence band's top"}, "ground_state": {"method": "r²SCAN", "program": "dft", "energy_above_hull_meV_per_atom": 57, "magnetic_order": "none"}, "notes_on_the_results": {"notes": ["The same calculation in plain r²SCAN gives 136.98 eV. Part of that difference is the core's own, and alike in all of the element's crystals."]}, "run_times": {"this_property": ["HSE06 single point (22 atoms, 18 k-points): 21 s on 16 vCPUs (AMD EPYC).", "r²SCAN DFPT permittivity and Born charges with their ground state (22 atoms, 3×3×3 k-mesh, further k-points of its own for the field's response): 14 s on 16 vCPUs (AMD EPYC).", "pydefect, image-charge correction: 2 s on 4 vCPUs (AMD EPYC).", "HSE06 ΔSCF core-level binding energy from a ground state and a spin-polarised core-hole run (44 atoms, 9 k-points): 14 min on 16 vCPUs (AMD EPYC).", "r²SCAN single point (22 atoms, 18 k-points): 9 s on 4 vCPUs (AMD EPYC).", "r²SCAN ΔSCF core-level binding energy from a ground state and a spin-polarised core-hole run (44 atoms, 9 k-points): 32 s on 16 vCPUs (AMD EPYC).", "Together these used 4.0 vCPU-hours."]}}